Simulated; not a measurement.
{"formula": "Ba2HfOS3", "space_group": "Immm", "property": "lattice thermal conductivity", "of": {"temperature_K": 600}, "method": {"name": "the phonons' Boltzmann equation by relaxation times, with three-phonon and isotope scattering, and wave-like tunnelling between branches, on forces from r²SCAN", "program": "The DFT code and phono3py 4.13, with our own scripts for the force constants", "known_error": "In our tests near 300 K, some in PBEsol, crystals that were too anharmonic for this method or had imaginary modes came out at 0.3 to 4 times the measured value."}, "notes": ["The crystal is taken as perfectly ordered, and any mixing of its elements on one kind of site, as in a solid solution, would usually lower the conductivity, and greatly if their masses differ widely.", "The values leave out spin–orbit coupling.", "The remaining notes are on the crystal's structure and ground state.", "The gap in r²SCAN is typically 20 to 30% too narrow, by our tests."], "caution": "Some of these results are doubtful; see the notes after them.", "values": {"conductivity_W_per_m_K": null}, "structure": {"cell": {"a": 4.142, "b": 5.037, "c": 16.272}, "sites": [["Ba", "4i", 0, 0, 0.3543], ["Hf", "2a", 0, 0, 0], ["O", "2b", 0, 0.5, 0.5], ["S", "2d", 0.5, 0, 0.5], ["S", "4i", 0, 0, 0.16]], "relaxed_in": "r²SCAN", "starting_structure": "a calculated one from the Alexandria database"}, "ground_state": {"method": "r²SCAN", "program": "dft", "energy_above_hull_meV_per_atom": 53, "magnetic_order": "none"}, "notes_on_the_results": {"notes": ["The conductivity isn't settled, since the fitted force constants give imaginary phonons, among them one of 22i cm⁻¹ at Γ, moving the atoms mostly along b, with 34% of its kinetic energy on Ba, 33% on O and 24% on Hf, so the crystal may be unstable at 0 K in this method, though the error from the fit or the k-points can be as large in a soft mode.", "With the imaginary modes simply left out, phono3py gives 1.5 W/(m K) at 600 K, as a mean over directions, with principal values from 0.93 to 2.0. That is by relaxation times and tunnelling, and without four-phonon scattering. It may be far off, and counts as no value. In our test in DFT, five real crystals with modes of up to 110i cm⁻¹ came out at 0.3 to 1.9 times their measured conductivities.", "In its harmonic spectrum, by frozen waves, a mode at Γ or on the zone's boundary is too soft, beside the calculation's noise, to be sure of its frequency or that it's real."]}, "run_times": {"this_property": ["Drawing of randomly displaced supercells: 1 s on 4 vCPUs (AMD EPYC).", "r²SCAN single point, 152 runs: from 8 s (21 atoms, 2×2×2 k-mesh) to 27 s (35 atoms, 2×2×2 k-mesh) on 4 vCPUs (AMD EPYC), summing to 43 min.", "r²SCAN DFPT permittivity and Born charges with their ground state (7 atoms, 100 k-points, further k-points of its own for the field's response): 20 s on 16 vCPUs (AMD EPYC).", "phono3py, harmonic phonons, after a fit of force constants to given forces (7 atoms, 1,950 q-points): 14 s on 16 vCPUs (AMD EPYC).", "phono3py, phonon Boltzmann transport by relaxation times with three-phonon scattering, after a fit of force constants to given forces (7 atoms, 1,950 q-points): 4.2 min on 16 vCPUs (AMD EPYC).", "Together these used 4.1 vCPU-hours."]}}